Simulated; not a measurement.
{"formula": "MnTaS4", "space_group": "P2/m", "property": "relaxed structure and formation energy", "method": {"name": "r²SCAN+rVV10", "program": "dft", "known_error": "On layered crystals in our tests, it missed measured formation enthalpies by 0.08 eV per atom and volumes by 1.9% on average. Its competing phases and elements may have used any of our builds. Put on one zero, their energies agreed within 0.13 meV per atom in nine of ten, but about one magnetic run in fifty ended in another state."}, "notes": ["A learned potential took the relaxation's first steps, and DFT finished it. No distortion of lower symmetry was looked for, except any that an order of spins or orbitals brings, so the crystal may be unstable against one.", "The values with spin–orbit coupling rest on a further run, with no atom moved and the spins started along c. All the others leave it out.", "The hull is built from a list of measured and predicted phases of these elements, in the same method. Most of those were relaxed by a learned potential and then loosely by DFT, which in a few left the potential's cell as it was.", "In our tests the cohesive energies of 22 transition metals missed by 0.4 eV per atom on average, and a compound carries its elements' errors in proportion.", "The states at the Fermi level are averaged over about 0.1 eV.", "A label such as S1 counts that element's sites, in the structure's order.", "The formation energy is relative to antiferromagnetic δ-Mn (lower in r²SCAN+rVV10 than its usual form), bcc Ta and orthorhombic S₈.", "Without a U, r²SCAN+rVV10 can turn an insulating sulfide or selenide with moments into a metal, as r²SCAN did GaV₄S₈ in our tests, though most such metals had no gap in HSE06 either.", "r²SCAN+rVV10 can give a metal moments that are too large, or that the real one lacks, and can choose the wrong order."], "structure": {"cell": {"a": 5.931, "b": 3.449, "c": 6.177, "beta": 108.23}, "sites": [["Mn", "1a", 0, 0, 0], ["Ta", "1e", 0.5, 0.5, 0], ["S", "2m", 0.2462, 0, 0.7577], ["S", "2n", 0.2453, 0.5, 0.237]], "relaxed_in": "r²SCAN+rVV10", "before_relaxation": {"source": "a calculated one from the Alexandria database", "space_group": "P2/m", "cell": {"a": 5.71, "b": 3.358, "c": 6.938, "beta": 105.83}, "sites": [["Mn", "1a", 0, 0, 0], ["Ta", "1e", 0.5, 0.5, 0], ["S", "2m", 0.2482, 0, 0.777], ["S", "2n", 0.2196, 0.5, 0.2112]]}}, "values": {"formation_energy_eV_per_atom": -0.98, "energy_above_hull_meV_per_atom": 31, "cohesive_energy_eV_per_atom": 5.0, "band_gap_eV": 0.0, "states_at_fermi_level_per_eV_per_atom": 0.29, "unenhanced_sommerfeld_coefficient_mJ_per_K2_per_mol_of_atoms": 0.69, "density_g_per_cm3": 5.04, "volume_Å3_per_atom": 20.0, "magnetic_order": "ferromagnetic", "kind_of_order_is_decided_in_this_method": true, "net_moment_μB_per_formula_unit": 3.86, "formation_energy_with_spin_orbit_eV_per_atom": -0.979, "band_gap_with_spin_orbit_eV": 0.0, "states_at_fermi_level_with_spin_orbit_per_eV_per_atom": 0.29, "dimensions_of_bonding": 2, "is_polar": false, "nearest_neighbours_Å": {"Mn–S": 2.4, "Ta–S": 2.41}, "neighbours": {"Mn": "6 S (2 at 2.40 and 4 at 2.43 Å) [MnS₆ octahedron]", "Ta": "6 S (2 at 2.41 and 4 at 2.46 Å) [TaS₆ octahedron]", "S1": "1 Mn at 2.40 Å and 2 Ta at 2.46 Å", "S2": "1 Ta at 2.41 Å and 2 Mn at 2.43 Å"}, "shortest_distances_of_other_pairs_Å": {"Mn–Ta": 3.43, "Mn–Mn": 3.45, "Ta–Ta": 3.45}, "lowest_mixture_of_other_formulas": [{"formula": "MnS2", "space_group": "P-3m1", "share_of_atoms": 0.417, "formation_energy_eV_per_atom": -0.8, "structure_is_by_analogy": true}, {"formula": "MnTa4S8", "space_group": "P6_3/mmc", "share_of_atoms": 0.361, "formation_energy_eV_per_atom": -1.285, "structure_is_from": "the Materials Project"}, {"formula": "TaS3", "space_group": "P2_1/m", "share_of_atoms": 0.222, "formation_energy_eV_per_atom": -0.964, "structure_is_from": "the Materials Project"}], "energy_above_that_mixture_meV_per_atom": 31}, "notes_on_the_results": {"notes": ["Through its 6 S, Mn shares edges with 2 Mn and 4 Ta. Through its 6 S, Ta shares edges with 4 Mn and 2 Ta.", "The strongest bonds, judged by their lengths, form layers, and the shortest contact between those is S–S at 3.58 Å.", "Another structure of this formula, one built by analogy with a form of TaOsTe₄, in space group Pmn2_1, lies 1 meV per atom above the crystal, which counts as a tie, and its volume is about 4% smaller.", "Its electrons could fill whole bands, but these overlap the next by at least 0.78 eV."]}, "run_times": {"relaxation_and_ground_state": ["The learned potential PET-OMat, first guess at the structure, which DFT may not use (6 atoms): 7 s on 4 vCPUs (Intel Xeon).", "r²SCAN+rVV10 single point (6 atoms, 72 k-points, spin-polarised): 14 s on 4 vCPUs (AMD EPYC).", "r²SCAN+rVV10 single point, 21 runs (spin-polarised, light settings): from 5 s (6 atoms, 392 k-points) to 20 s (24 atoms, 108 k-points) on 16 vCPUs (AMD EPYC), summing to 3.4 min.", "r²SCAN+rVV10 relaxation, 7 runs (spin-polarised): from 19 s (6 atoms, 768 k-points, 5 steps) to 38 s (12 atoms, 384 k-points, 5 steps) on 16 vCPUs (AMD EPYC), summing to 3.1 min.", "r²SCAN+rVV10 single point with band energies (6 atoms, 768 k-points, bands at 514 k-points, spin-polarised): 17 s on 16 vCPUs (AMD EPYC).", "r²SCAN+rVV10 single point with density of states (6 atoms, 150 k-points, 1,200-point k-mesh for the density of states, spin-polarised): 10 s on 16 vCPUs (AMD EPYC).", "r²SCAN+rVV10+SOC single point with density of states (6 atoms, 150 k-points, 1,200-point k-mesh for the density of states): 26 s on 16 vCPUs (AMD EPYC).", "Together these used 2.0 vCPU-hours."]}}